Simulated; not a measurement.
{"formula": "V4CoPt5", "space_group": "Pmmm", "property": "magnetic moments under pressure", "method": {"name": "r²SCAN, from cells of slightly less and more volume with the shape and atoms relaxed, at 0 K", "program": "dft", "known_error": "In our tests of r²SCAN on three strongly magnetic metals, the net moment's fall with pressure was within 12% of the measured one in two of them, but three times too small in YFe₂, and in 29 crystals whose d ln m/d ln V was 1 or more, another meta-GGA found no magnetic order in half, and typically differed by a factor of two in the rest."}, "notes": ["r²SCAN can give V, Cr or Mn moments that are too large, or that the real metal lacks, and may then make it far too soft. In one test, on ten metals in which a third or more of the atoms were of those elements and had at least 1 μB, three bulk moduli were 24 to 43% below the measured ones, and the rest within 18%.", "The values leave out spin–orbit coupling.", "The remaining notes are on the crystal's structure and ground state.", "r²SCAN puts the magnetic metals Cr, Fe and Co too low in energy beside many of their compounds, so one that has been made can seem unstable, most of all where that element is among its competing phases.", "r²SCAN can give a metal moments that are too large, or that the real one lacks, and can choose the wrong order."], "caution": "Some of these results are doubtful; see the notes after them.", "structure": {"cell": {"a": 2.702, "b": 3.846, "c": 13.533}, "sites": [["V", "2q", 0, 0, 0.1966], ["V", "2q", 0, 0, 0.3982], ["Co", "1a", 0, 0, 0], ["Pt", "1h", 0.5, 0.5, 0.5], ["Pt", "2t", 0.5, 0.5, 0.0981], ["Pt", "2t", 0.5, 0.5, 0.2992]], "relaxed_in": "r²SCAN", "starting_structure": "a calculated one from the Alexandria database"}, "values": {"log_moment_slope_with_log_volume": 3.12, "hydrostatic_bulk_modulus_GPa": 219}, "ground_state": {"method": "r²SCAN", "program": "dft", "energy_above_hull_meV_per_atom": 58, "magnetic_order": "antiferromagnetic", "kind_of_order_is_decided_in_this_method": false}, "notes_on_the_results": {"notes": ["With 2% less and more volume (steps of 0.02 in ln V), and the shape and atoms relaxed, in the same magnetic order, the pressure changes by +4.62 and −4.14 GPa, which is a bulk modulus of 219 GPa. Each 1% of volume changes a by 0.35%, b by 0.30% and c by 0.35%.", "The integral of the spin density's size, which is 0.74 μB per atom, changes by −6.28% when squeezed and by +6.20% when stretched, so d ln m/d ln V is 3.12.", "Its elastic constants didn't settle whether the structure is mechanically stable, and these results are for it with its symmetry kept.", "The remaining notes are on the crystal's structure and ground state.", "The magnetic order is undecided, since the lowest states are too close to rank with confidence."]}, "run_times": {"this_property": ["r²SCAN relaxation in a fixed cell, 8 runs (20 atoms, 315 k-points, spin-polarised): from 75 s (1 step) to 3.8 min (4 steps) on 16 vCPUs (Intel Xeon), summing to 16 min."]}}